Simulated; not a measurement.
{"formula": "Cs2SiTe4", "space_group": "C2/m", "property": "band gap", "method": {"name": "HSE06, without phonons or spin–orbit coupling, but for the values that name the coupling", "program": "dft", "known_error": "In our tests on 150 semiconductors to which it gave 1 to 4 eV, HSE06 missed the measured gap by 0.3 eV on average, and was up to about 1 eV too narrow in ionic ones."}, "notes": ["The change that spin–orbit coupling makes to the gap is from HSE06 made self-consistent with it.", "In our tests on 16 gaps under 4 eV, HSE06 with the coupling was 0.2 eV narrower than measured on average, and it can be 1 eV narrower in an ionic crystal.", "Coordinates of k are in the reciprocal axes of the conventional cell."], "structure": {"cell": {"a": 16.35, "b": 8.122, "c": 10.694, "beta": 122.04}, "sites": [["Cs", "4i", 0.0942, 0, 0.3579], ["Cs", "4i", 0.3446, 0, 0.2178], ["Si", "4i", 0.341, 0, 0.7959], ["Te", "4i", 0.1803, 0, 0.7671], ["Te", "4i", 0.373, 0, 0.5971], ["Te", "8j", 0.0954, 0.2483, 0.0383]], "relaxed_in": "r²SCAN+rVV10", "starting_structure": "a calculated one from the Open Quantum Materials Database"}, "values": {"band_gap_eV": 1.98, "gap_type": "indirect", "valence_top_at": "zone-boundary point k = (1, 0, 0)", "conduction_bottom_at": "zone-boundary point k = (1, 0, −0.5)", "least_direct_gap_eV": 2.05, "least_direct_gap_at": "zone-boundary point k = (1, 0, −0.5)", "band_gap_with_spin_orbit_eV": 1.88, "least_direct_gap_with_spin_orbit_eV": 1.99}, "ground_state": {"method": "r²SCAN+rVV10", "program": "dft", "energy_above_hull_meV_per_atom": 0, "band_gap_eV": 1.53, "band_gap_with_spin_orbit_eV": 1.45, "magnetic_order": "none"}, "run_times": {"this_property": ["HSE06 single point with band energies (14 atoms, 18 k-points, bands at 4 k-points): 39 s on 32 vCPUs (Intel Xeon).", "HSE06 single point with band energies (14 atoms, 8 k-points, bands at 1 k-point): 24 s on 16 vCPUs (Intel Xeon).", "HSE06+SOC single point with band energies (14 atoms, 8 k-points, bands at 1 k-point): 92 s on 32 vCPUs (Intel Xeon).", "Together these used 76 vCPU-minutes."]}}